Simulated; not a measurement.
{"material": "amorphous Zr₀.₆Ta₀.₄O₂.₂ on GaN", "family": "amorphous insulators on GaN and silicon carbide", "design": {"channel": "GaN", "host": "Zr", "guest": "Ta", "share": 0.4, "nitrogen": 0}, "what": "one periodic stack of amorphous Zr₀.₆Ta₀.₄O₂.₂ and GaN(0001), with two interfaces", "formula": "Ga120Ta12Zr18H18N120O75", "method": "Quenched from the melt with the learned potential PET-MAD, and partly relaxed in r²SCAN with the channel's inner planes held. The barriers use this stack's line-up, HSE06 edges for the channel, and dielectric-dependent PBE0 edges for the vibrating glass. The channel is two mirrored halves, whose backs are capped with hydrogen and face each other across a gap.", "check_against_measurements": {"summary": "Barriers for holes were compared with 18 photoemission values from three groups, mostly of simple oxides on GaN. A change of insulator within one group's values was 0.63 eV off, against 1.03 eV for predicting no change, but among the metal oxides alone it was hardly better than predicting no change. Barriers for electrons failed the same check (1.6 eV off, no better than no change), and oxynitrides, the interface's own dipole and the other properties are unchecked.", "properties": {"barrier for holes": {"bar": "missed, with an error in a change of 0.63 eV, where 0.5 was allowed and predicting no change gives 1.03", "least_change_taken_as_resolved": "0.65 eV"}}, "failed": {"barrier for electrons": "an error in a change of 1.63 eV, against a bar of 0.50 and 1.60 for predicting no change"}}, "known_limit": "Against 12 measured cases on GaN and SiC, ten of this method's conduction edges were within about 0.8 eV, as often high as low. MgO's was about 3 eV too low, and that of an oxide of Al and Ti 1.5 eV too high. So a change in the barrier for electrons between insulators was no better than predicting none.", "caveats": ["By our own rule, a cell is partly crystallised if its cations' strongest Bragg peak is over half a perfect crystal's. Glassy ones have 0.15 to 0.4 of it, and some lie between.", "The hybrid's gaps of these glasses can miss those of real films by about 2 eV either way. Silica's is 9.9 eV against a measured 8.9 (Afanas'ev and Stesmans, 2000), and MgO's barriers on GaN are 2.3 eV for holes and 0.1 for electrons, against a measured 1.2 and 2.8 (Supardan and colleagues, 2019)."], "against_photoemission": "This very pair wasn't compared. In the check's ZrO₂ on GaN, the insulator's conduction edge over the channel's valence edge is 0.32 eV below one group's measured value, and the barrier for holes is 0.75 eV above one group's measured value. This design may miss by another amount.", "quench_ps": 13.8, "partly_crystallised": false, "strongest_bragg_peak_of_the_cations": 0.36, "barriers_ev": {"electrons": 1.028, "holes": 1.305}, "r2scan_gap_at_one_k_point_ev": 2.365, "largest_force_left_ev_angstrom": 0.102, "structure_from_learned_potential": {"lattice_angstrom": [[9.567, 5.524, 0.0], [-9.567, 5.524, 0.0], [0.0, 0.0, 44.502]], "sites_fractional": [["Ga", 0.998, 0.5068, 0.6318], ["Ga", 0.1679, 0.8401, 0.6301], ["Ga", 0.9979, 0.0052, 0.632], ["Ga", 0.1657, 0.3361, 0.6302], ["Ga", 0.3329, 0.6679, 0.6294], ["Ga", 0.3341, 0.1698, 0.629], ["Ga", 0.4989, 0.5005, 0.6308], ["Ga", 0.6638, 0.8352, 0.6297], ["Ga", 0.4989, 0.006, 0.6305], ["Ga", 0.6697, 0.3395, 0.6296], ["Ga", 0.8312, 0.6705, 0.6306], ["Ga", 0.8309, 0.1691, 0.6301], ["N", 0.1651, 0.6712, 0.6162], ["N", 0.333, 0.0033, 0.6153], ["N", 0.1654, 0.1689, 0.6161], ["N", 0.333, 0.5009, 0.6157], ["N", 0.4977, 0.8384, 0.6163], ["N", 0.5018, 0.3357, 0.6158], ["N", 0.6628, 0.6675, 0.6162], ["N", 0.8317, 0.0036, 0.6156], ["N", 0.6661, 0.1703, 0.6156], ["N", 0.8342, 0.5053, 0.6154], ["N", 0.9997, 0.8385, 0.6172], ["N", 0.9988, 0.3382, 0.6176], ["Ga", 0.166, 0.6672, 0.5724], ["Ga", 0.3335, 0.0002, 0.5718], ["Ga", 0.1659, 0.1665, 0.5723], ["Ga", 0.3336, 0.4999, 0.5721], ["Ga", 0.4998, 0.8342, 0.5723], ["Ga", 0.5006, 0.3338, 0.572], ["Ga", 0.666, 0.6664, 0.5723], ["Ga", 0.8336, 0.0006, 0.5722], ["Ga", 0.6665, 0.1669, 0.572], ["Ga", 0.8339, 0.5008, 0.5721], ["Ga", 0.9999, 0.8342, 0.5728], ["Ga", 0.9998, 0.3342, 0.5728], ["N", 0.0, 0.5, 0.5577], ["N", 0.1667, 0.8333, 0.5577], ["N", 0.0, 0.0, 0.5577], ["N", 0.1667, 0.3333, 0.5577], ["N", 0.3333, 0.6667, 0.5577], ["N", 0.3333, 0.1667, 0.5577], ["N", 0.5, 0.5, 0.5577], ["N", 0.6667, 0.8333, 0.5577], ["N", 0.5, 0.0, 0.5577], ["N", 0.6667, 0.3333, 0.5577], ["N", 0.8333, 0.6667, 0.5577], ["N", 0.8333, 0.1667, 0.5577], ["Ga", 0.0, 0.5, 0.5138], ["Ga", 0.1667, 0.8333, 0.5138], ["Ga", 0.0, 0.0, 0.5138], ["Ga", 0.1667, 0.3333, 0.5138], ["Ga", 0.3333, 0.6667, 0.5138], ["Ga", 0.3333, 0.1667, 0.5138], ["Ga", 0.5, 0.5, 0.5138], ["Ga", 0.6667, 0.8333, 0.5138], ["Ga", 0.5, 0.0, 0.5138], ["Ga", 0.6667, 0.3333, 0.5138], ["Ga", 0.8333, 0.6667, 0.5138], ["Ga", 0.8333, 0.1667, 0.5138], ["N", 0.1667, 0.6667, 0.4994], ["N", 0.3333, 1.0, 0.4994], ["N", 0.1667, 0.1667, 0.4994], ["N", 0.3333, 0.5, 0.4994], ["N", 0.5, 0.8333, 0.4994], ["N", 0.5, 0.3333, 0.4994], ["N", 0.6667, 0.6667, 0.4994], ["N", 0.8333, 1.0, 0.4994], ["N", 0.6667, 0.1667, 0.4994], ["N", 0.8333, 0.5, 0.4994], ["N", 0.0, 0.8333, 0.4994], ["N", 1.0, 0.3333, 0.4994], ["Ga", 0.1667, 0.6667, 0.4554], ["Ga", 0.3333, 1.0, 0.4554], ["Ga", 0.1667, 0.1667, 0.4554], ["Ga", 0.3333, 0.5, 0.4554], ["Ga", 0.5, 0.8333, 0.4554], ["Ga", 0.5, 0.3333, 0.4554], ["Ga", 0.6667, 0.6667, 0.4554], ["Ga", 0.8333, 1.0, 0.4554], ["Ga", 0.6667, 0.1667, 0.4554], ["Ga", 0.8333, 0.5, 0.4554], ["Ga", 0.0, 0.8333, 0.4554], ["Ga", 1.0, 0.3333, 0.4554], ["N", 0.0, 0.5, 0.441], ["N", 0.1667, 0.8333, 0.441], ["N", 0.0, 0.0, 0.441], ["N", 0.1667, 0.3333, 0.441], ["N", 0.3333, 0.6667, 0.441], ["N", 0.3333, 0.1667, 0.441], ["N", 0.5, 0.5, 0.441], ["N", 0.6667, 0.8333, 0.441], ["N", 0.5, 0.0, 0.441], ["N", 0.6667, 0.3333, 0.441], ["N", 0.8333, 0.6667, 0.441], ["N", 0.8333, 0.1667, 0.441], ["Ga", 0.0, 0.5, 0.397], ["Ga", 0.1667, 0.8333, 0.397], ["Ga", 0.0, 0.0, 0.397], ["Ga", 0.1667, 0.3333, 0.397], ["Ga", 0.3333, 0.6667, 0.397], ["Ga", 0.3333, 0.1667, 0.397], ["Ga", 0.5, 0.5, 0.397], ["Ga", 0.6667, 0.8333, 0.397], ["Ga", 0.5, 0.0, 0.397], ["Ga", 0.6667, 0.3333, 0.397], ["Ga", 0.8333, 0.6667, 0.397], ["Ga", 0.8333, 0.1667, 0.397], ["N", 0.1667, 0.6667, 0.3827], ["N", 0.3333, 1.0, 0.3827], ["N", 0.1667, 0.1667, 0.3827], ["N", 0.3333, 0.5, 0.3827], ["N", 0.5, 0.8333, 0.3827], ["N", 0.5, 0.3333, 0.3827], ["N", 0.6667, 0.6667, 0.3827], ["N", 0.8333, 1.0, 0.3827], ["N", 0.6667, 0.1667, 0.3827], ["N", 0.8333, 0.5, 0.3827], ["N", 0.0, 0.8333, 0.3827], ["N", 1.0, 0.3333, 0.3827], ["H", 0.3333, 1.0, 0.3597], ["H", 0.1667, 0.1667, 0.3597], ["H", 0.3333, 0.5, 0.3597], ["H", 0.5, 0.8333, 0.3597], ["H", 0.6667, 0.6667, 0.3597], ["H", 0.6667, 0.1667, 0.3597], ["H", 0.8333, 0.5, 0.3597], ["H", 0.0, 0.8333, 0.3597], ["H", 1.0, 0.3333, 0.3597], ["Ga", 0.0012, 0.5065, 0.0002], ["Ga", 0.1734, 0.8403, 0.9994], ["Ga", 0.0017, 0.0043, 0.9981], ["Ga", 0.1728, 0.3359, 0.0002], ["Ga", 0.3337, 0.6665, 0.9997], ["Ga", 0.336, 0.1683, 0.9978], ["Ga", 0.5061, 0.5068, 0.0015], ["Ga", 0.6688, 0.8378, 0.0005], ["Ga", 0.5046, 0.005, 0.0005], ["Ga", 0.67, 0.3354, 0.0006], ["Ga", 0.8312, 0.67, 0.9986], ["Ga", 0.8409, 0.1726, 0.0021], ["N", 0.1687, 0.6721, 0.0145], ["N", 0.3375, 0.0054, 0.0143], ["N", 0.1704, 0.1668, 0.0142], ["N", 0.3374, 0.503, 0.0148], ["N", 0.4996, 0.8354, 0.0138], ["N", 0.5019, 0.3348, 0.0135], ["N", 0.6704, 0.6723, 0.0154], ["N", 0.8358, 0.0025, 0.0149], ["N", 0.6712, 0.1705, 0.0152], ["N", 0.8335, 0.5048, 0.0145], ["N", 0.002, 0.8354, 0.012], ["N", 0.0085, 0.3429, 0.0144], ["Ga", 0.167, 0.6676, 0.0581], ["Ga", 0.3337, 0.0011, 0.058], ["Ga", 0.1673, 0.1661, 0.0578], ["Ga", 0.3335, 0.5003, 0.0584], ["Ga", 0.4999, 0.8334, 0.058], ["Ga", 0.4997, 0.3327, 0.0579], ["Ga", 0.6676, 0.6675, 0.0587], ["Ga", 0.834, 1.0, 0.0583], ["Ga", 0.6672, 0.1672, 0.0587], ["Ga", 0.8335, 0.5011, 0.0582], ["Ga", 0.0002, 0.8336, 0.0571], ["Ga", 0.0018, 0.3352, 0.0583], ["N", 0.0, 0.5, 0.0727], ["N", 0.1667, 0.8333, 0.0727], ["N", 0.0, 0.0, 0.0727], ["N", 0.1667, 0.3333, 0.0727], ["N", 0.3333, 0.6667, 0.0727], ["N", 0.3333, 0.1667, 0.0727], ["N", 0.5, 0.5, 0.0727], ["N", 0.6667, 0.8333, 0.0727], ["N", 0.5, 0.0, 0.0727], ["N", 0.6667, 0.3333, 0.0727], ["N", 0.8333, 0.6667, 0.0727], ["N", 0.8333, 0.1667, 0.0727], ["Ga", 0.0, 0.5, 0.1167], ["Ga", 0.1667, 0.8333, 0.1167], ["Ga", 0.0, 0.0, 0.1167], ["Ga", 0.1667, 0.3333, 0.1167], ["Ga", 0.3333, 0.6667, 0.1167], ["Ga", 0.3333, 0.1667, 0.1167], ["Ga", 0.5, 0.5, 0.1167], ["Ga", 0.6667, 0.8333, 0.1167], ["Ga", 0.5, 0.0, 0.1167], ["Ga", 0.6667, 0.3333, 0.1167], ["Ga", 0.8333, 0.6667, 0.1167], ["Ga", 0.8333, 0.1667, 0.1167], ["N", 0.1667, 0.6667, 0.1311], ["N", 0.3333, 1.0, 0.1311], ["N", 0.1667, 0.1667, 0.1311], ["N", 0.3333, 0.5, 0.1311], ["N", 0.5, 0.8333, 0.1311], ["N", 0.5, 0.3333, 0.1311], ["N", 0.6667, 0.6667, 0.1311], ["N", 0.8333, 1.0, 0.1311], ["N", 0.6667, 0.1667, 0.1311], ["N", 0.8333, 0.5, 0.1311], ["N", 0.0, 0.8333, 0.1311], ["N", 1.0, 0.3333, 0.1311], ["Ga", 0.1667, 0.6667, 0.1751], ["Ga", 0.3333, 1.0, 0.1751], ["Ga", 0.1667, 0.1667, 0.1751], ["Ga", 0.3333, 0.5, 0.1751], ["Ga", 0.5, 0.8333, 0.1751], ["Ga", 0.5, 0.3333, 0.1751], ["Ga", 0.6667, 0.6667, 0.1751], ["Ga", 0.8333, 1.0, 0.1751], ["Ga", 0.6667, 0.1667, 0.1751], ["Ga", 0.8333, 0.5, 0.1751], ["Ga", 0.0, 0.8333, 0.1751], ["Ga", 1.0, 0.3333, 0.1751], ["N", 0.0, 0.5, 0.1895], ["N", 0.1667, 0.8333, 0.1895], ["N", 0.0, 0.0, 0.1895], ["N", 0.1667, 0.3333, 0.1895], ["N", 0.3333, 0.6667, 0.1895], ["N", 0.3333, 0.1667, 0.1895], ["N", 0.5, 0.5, 0.1895], ["N", 0.6667, 0.8333, 0.1895], ["N", 0.5, 0.0, 0.1895], ["N", 0.6667, 0.3333, 0.1895], ["N", 0.8333, 0.6667, 0.1895], ["N", 0.8333, 0.1667, 0.1895], ["Ga", 0.0, 0.5, 0.2334], ["Ga", 0.1667, 0.8333, 0.2334], ["Ga", 0.0, 0.0, 0.2334], ["Ga", 0.1667, 0.3333, 0.2334], ["Ga", 0.3333, 0.6667, 0.2334], ["Ga", 0.3333, 0.1667, 0.2334], ["Ga", 0.5, 0.5, 0.2334], ["Ga", 0.6667, 0.8333, 0.2334], ["Ga", 0.5, 0.0, 0.2334], ["Ga", 0.6667, 0.3333, 0.2334], ["Ga", 0.8333, 0.6667, 0.2334], ["Ga", 0.8333, 0.1667, 0.2334], ["N", 0.1667, 0.6667, 0.2478], ["N", 0.3333, 1.0, 0.2478], ["N", 0.1667, 0.1667, 0.2478], ["N", 0.3333, 0.5, 0.2478], ["N", 0.5, 0.8333, 0.2478], ["N", 0.5, 0.3333, 0.2478], ["N", 0.6667, 0.6667, 0.2478], ["N", 0.8333, 1.0, 0.2478], ["N", 0.6667, 0.1667, 0.2478], ["N", 0.8333, 0.5, 0.2478], ["N", 0.0, 0.8333, 0.2478], ["N", 1.0, 0.3333, 0.2478], ["H", 0.3333, 1.0, 0.2707], ["H", 0.1667, 0.1667, 0.2707], ["H", 0.3333, 0.5, 0.2707], ["H", 0.5, 0.8333, 0.2707], ["H", 0.6667, 0.6667, 0.2707], ["H", 0.6667, 0.1667, 0.2707], ["H", 0.8333, 0.5, 0.2707], ["H", 0.0, 0.8333, 0.2707], ["H", 1.0, 0.3333, 0.2707], ["O", 0.1951, 0.9424, 0.7363], ["O", 0.7343, 0.5562, 0.8923], ["O", 0.4423, 0.5662, 0.9083], ["Zr", 0.1861, 0.678, 0.6944], ["O", 0.2003, 0.8655, 0.6727], ["O", 0.1167, 0.1921, 0.7706], ["Ta", 0.9119, 0.7106, 0.8753], ["O", 0.8767, 0.2969, 0.8076], ["O", 0.5647, 0.5533, 0.8429], ["Zr", 0.703, 0.1805, 0.9334], ["O", 0.8252, 0.3586, 0.905], ["Zr", 0.1351, 0.7427, 0.7603], ["O", 0.6033, 0.8803, 0.7936], ["O", 0.9928, 0.5506, 0.9595], ["Zr", 0.5073, 0.91, 0.7517], ["O", 0.7002, 0.3486, 0.6712], ["O", 0.1907, 0.5981, 0.8906], ["O", 0.4918, 0.1509, 0.7213], ["O", 0.6756, 0.0443, 0.7217], ["Ta", 0.316, 0.3365, 0.6942], ["O", 0.809, 0.8705, 0.732], ["O", 0.1804, 0.5934, 0.735], ["O", 0.7934, 0.6539, 0.9564], ["O", 0.5079, 0.3514, 0.9066], ["O", 0.954, 0.5447, 0.8599], ["O", 0.2088, 0.2465, 0.9034], ["Zr", 0.9513, 0.9066, 0.8169], ["O", 0.5154, 0.5152, 0.9599], ["Zr", 0.4061, 0.7065, 0.8878], ["O", 0.7056, 0.4325, 0.7868], ["O", 0.3645, 0.2495, 0.8558], ["O", 0.6094, 0.8306, 0.9001], ["O", 0.6701, 0.355, 0.8459], ["O", 0.4705, 0.4561, 0.6716], ["O", 0.9994, 0.5393, 0.6731], ["O", 0.759, 0.8501, 0.8422], ["Zr", 0.5951, 0.2742, 0.762], ["O", 0.1936, 0.3152, 0.9596], ["Ta", 0.6769, 0.7108, 0.7515], ["Ta", 0.7823, 0.9613, 0.8812], ["O", 0.2593, 0.1672, 0.7206], ["O", 0.7453, 0.3352, 0.7264], ["O", 0.8001, 0.1575, 0.6724], ["O", 0.2943, 0.6397, 0.9595], ["O", 0.3918, 0.2047, 0.7762], ["O", 0.1726, 0.327, 0.6721], ["O", 0.8879, 0.0585, 0.8022], ["O", 0.8014, 0.089, 0.9122], ["O", 0.8664, 0.6812, 0.8331], ["O", 0.5969, 0.1063, 0.7781], ["Zr", 0.3182, 0.5672, 0.7606], ["O", 0.8603, 0.1936, 0.9615], ["O", 0.3325, 0.4426, 0.7284], ["O", 0.3283, 0.7716, 0.7742], ["Zr", 0.0128, 0.1737, 0.9317], ["O", 0.7706, 0.7624, 0.7895], ["Ta", 0.591, 0.7126, 0.8199], ["Zr", 0.725, 0.0806, 0.8106], ["O", 0.1077, 0.1228, 0.8313], ["O", 0.0475, 0.9005, 0.8589], ["O", 0.0505, 0.3347, 0.8537], ["O", 0.0533, 0.37, 0.9186], ["O", 0.4985, 0.055, 0.6715], ["O", 0.3538, 0.8417, 0.9116], ["O", 0.6995, 0.3415, 0.9588], ["Zr", 0.176, 0.6818, 0.9352], ["O", 0.8165, 0.6562, 0.6711], ["O", 0.5236, 0.7427, 0.7381], ["O", 0.5321, 0.1188, 0.9063], ["O", 0.6616, 0.8438, 0.6704], ["O", 0.4569, 0.7259, 0.844], ["Zr", 0.0571, 0.2677, 0.8099], ["O", 0.3568, 0.171, 0.9548], ["O", 0.2171, 0.8631, 0.9574], ["O", 0.6919, 0.5718, 0.7317], ["Ta", 0.5516, 0.3973, 0.8654], ["O", 0.6583, 0.8203, 0.9597], ["Zr", 0.3682, 0.3616, 0.9337], ["Ta", 0.1798, 0.1151, 0.872], ["O", 0.326, 0.1662, 0.6708], ["O", 0.7175, 0.0545, 0.8545], ["Ta", 0.371, 0.0199, 0.9287], ["Ta", 0.2102, 0.0996, 0.7627], ["Zr", 0.8217, 0.512, 0.9324], ["O", 0.0135, 0.6152, 0.7903], ["O", 0.2486, 0.0258, 0.8986], ["Ta", 0.6638, 0.1848, 0.6959], ["O", 0.0067, 0.6743, 0.7236], ["O", 0.3114, 0.6504, 0.6698], ["O", 0.2006, 0.4497, 0.7932], ["O", 0.9984, 0.0254, 0.9578], ["Ta", 0.3159, 0.0223, 0.7005], ["Zr", 0.8578, 0.4854, 0.8169], ["Zr", 0.6489, 0.6927, 0.9304], ["O", 0.9722, 0.0166, 0.6721], ["Ta", 0.013, 0.4285, 0.8831], ["O", 0.8249, 0.8083, 0.8974], ["Zr", 0.8303, 0.5422, 0.7014], ["Zr", 0.8055, 0.9781, 0.6948], ["O", 0.522, 0.0389, 0.9594], ["O", 0.0013, 0.6792, 0.9094], ["O", 0.5084, 0.6045, 0.7838], ["O", 0.3575, 0.8721, 0.7172], ["O", 0.0989, 0.9244, 0.7866], ["O", 0.9853, 0.0721, 0.8858]]}, "structure_after_r2scan": {"lattice_angstrom": [[9.567, 5.524, 0.0], [-9.567, 5.524, 0.0], [0.0, 0.0, 44.502]], "sites_fractional": [["Ga", 0.9965, 0.5031, 0.6318], ["Ga", 0.166, 0.836, 0.6302], ["Ga", 0.9964, 0.0014, 0.6321], ["Ga", 0.1647, 0.3329, 0.6303], ["Ga", 0.3314, 0.6643, 0.6296], ["Ga", 0.3324, 0.1659, 0.6289], ["Ga", 0.4974, 0.4966, 0.6312], ["Ga", 0.6623, 0.8313, 0.6295], ["Ga", 0.4973, 0.0026, 0.6302], ["Ga", 0.6687, 0.3356, 0.6298], ["Ga", 0.8292, 0.6663, 0.6311], ["Ga", 0.8297, 0.1649, 0.6302], ["N", 0.1639, 0.6679, 0.6162], ["N", 0.3313, 0.9998, 0.6153], ["N", 0.1641, 0.1658, 0.6161], ["N", 0.3322, 0.4977, 0.6158], ["N", 0.4962, 0.835, 0.6164], ["N", 0.5007, 0.3323, 0.616], ["N", 0.6615, 0.6637, 0.6163], ["N", 0.8304, 0.0, 0.6156], ["N", 0.6652, 0.167, 0.6157], ["N", 0.8326, 0.5018, 0.6156], ["N", 0.9979, 0.8346, 0.6174], ["N", 0.9976, 0.3348, 0.6178], ["Ga", 0.1659, 0.6668, 0.5724], ["Ga", 0.3331, 0.9997, 0.5718], ["Ga", 0.1657, 0.1661, 0.5723], ["Ga", 0.3335, 0.4995, 0.5722], ["Ga", 0.4995, 0.8339, 0.5723], ["Ga", 0.5006, 0.3336, 0.5722], ["Ga", 0.6659, 0.6658, 0.5724], ["Ga", 0.8334, 0.0002, 0.5722], ["Ga", 0.6665, 0.1667, 0.5721], ["Ga", 0.8336, 0.5005, 0.5722], ["Ga", 0.9996, 0.8337, 0.5729], ["Ga", 0.9997, 0.3339, 0.5728], ["N", 0.0, 0.5, 0.5577], ["N", 0.1667, 0.8333, 0.5577], ["N", 0.0, 0.0, 0.5577], ["N", 0.1667, 0.3333, 0.5577], ["N", 0.3333, 0.6667, 0.5577], ["N", 0.3333, 0.1667, 0.5577], ["N", 0.5, 0.5, 0.5577], ["N", 0.6667, 0.8333, 0.5577], ["N", 0.5, 0.0, 0.5577], ["N", 0.6667, 0.3333, 0.5577], ["N", 0.8333, 0.6667, 0.5577], ["N", 0.8333, 0.1667, 0.5577], ["Ga", 0.0, 0.5, 0.5138], ["Ga", 0.1667, 0.8333, 0.5138], ["Ga", 0.0, 0.0, 0.5138], ["Ga", 0.1667, 0.3333, 0.5138], ["Ga", 0.3333, 0.6667, 0.5138], ["Ga", 0.3333, 0.1667, 0.5138], ["Ga", 0.5, 0.5, 0.5138], ["Ga", 0.6667, 0.8333, 0.5138], ["Ga", 0.5, 0.0, 0.5138], ["Ga", 0.6667, 0.3333, 0.5138], ["Ga", 0.8333, 0.6667, 0.5138], ["Ga", 0.8333, 0.1667, 0.5138], ["N", 0.1667, 0.6667, 0.4994], ["N", 0.3333, 1.0, 0.4994], ["N", 0.1667, 0.1667, 0.4994], ["N", 0.3333, 0.5, 0.4994], ["N", 0.5, 0.8333, 0.4994], ["N", 0.5, 0.3333, 0.4994], ["N", 0.6667, 0.6667, 0.4994], ["N", 0.8333, 1.0, 0.4994], ["N", 0.6667, 0.1667, 0.4994], ["N", 0.8333, 0.5, 0.4994], ["N", 0.0, 0.8333, 0.4994], ["N", 1.0, 0.3333, 0.4994], ["Ga", 0.1667, 0.6667, 0.4554], ["Ga", 0.3333, 1.0, 0.4554], ["Ga", 0.1667, 0.1667, 0.4554], ["Ga", 0.3333, 0.5, 0.4554], ["Ga", 0.5, 0.8333, 0.4554], ["Ga", 0.5, 0.3333, 0.4554], ["Ga", 0.6667, 0.6667, 0.4554], ["Ga", 0.8333, 1.0, 0.4554], ["Ga", 0.6667, 0.1667, 0.4554], ["Ga", 0.8333, 0.5, 0.4554], ["Ga", 0.0, 0.8333, 0.4554], ["Ga", 1.0, 0.3333, 0.4554], ["N", 0.0, 0.5, 0.441], ["N", 0.1667, 0.8333, 0.441], ["N", 0.0, 0.0, 0.441], ["N", 0.1667, 0.3333, 0.441], ["N", 0.3333, 0.6667, 0.441], ["N", 0.3333, 0.1667, 0.441], ["N", 0.5, 0.5, 0.441], ["N", 0.6667, 0.8333, 0.441], ["N", 0.5, 0.0, 0.441], ["N", 0.6667, 0.3333, 0.441], ["N", 0.8333, 0.6667, 0.441], ["N", 0.8333, 0.1667, 0.441], ["Ga", 0.0, 0.5, 0.397], ["Ga", 0.1667, 0.8333, 0.397], ["Ga", 0.0, 0.0, 0.397], ["Ga", 0.1667, 0.3333, 0.397], ["Ga", 0.3333, 0.6667, 0.397], ["Ga", 0.3333, 0.1667, 0.397], ["Ga", 0.5, 0.5, 0.397], ["Ga", 0.6667, 0.8333, 0.397], ["Ga", 0.5, 0.0, 0.397], ["Ga", 0.6667, 0.3333, 0.397], ["Ga", 0.8333, 0.6667, 0.397], ["Ga", 0.8333, 0.1667, 0.397], ["N", 0.1667, 0.6667, 0.3827], ["N", 0.3333, 1.0, 0.3827], ["N", 0.1667, 0.1667, 0.3827], ["N", 0.3333, 0.5, 0.3827], ["N", 0.5, 0.8333, 0.3827], ["N", 0.5, 0.3333, 0.3827], ["N", 0.6667, 0.6667, 0.3827], ["N", 0.8333, 1.0, 0.3827], ["N", 0.6667, 0.1667, 0.3827], ["N", 0.8333, 0.5, 0.3827], ["N", 0.0, 0.8333, 0.3827], ["N", 1.0, 0.3333, 0.3827], ["H", 0.3333, 1.0, 0.3597], ["H", 0.1667, 0.1667, 0.3597], ["H", 0.3333, 0.5, 0.3597], ["H", 0.5, 0.8333, 0.3597], ["H", 0.6667, 0.6667, 0.3597], ["H", 0.6667, 0.1667, 0.3597], ["H", 0.8333, 0.5, 0.3597], ["H", 0.0, 0.8333, 0.3597], ["H", 1.0, 0.3333, 0.3597], ["Ga", 0.0009, 0.5034, 0.0006], ["Ga", 0.173, 0.8367, 0.9993], ["Ga", 0.0014, 0.001, 0.9984], ["Ga", 0.1725, 0.3324, 0.0001], ["Ga", 0.3331, 0.6631, 0.9999], ["Ga", 0.3351, 0.1642, 0.9978], ["Ga", 0.505, 0.503, 0.0015], ["Ga", 0.6682, 0.8342, 0.0005], ["Ga", 0.5041, 0.0016, 0.0007], ["Ga", 0.6696, 0.3318, 0.0006], ["Ga", 0.8304, 0.6663, 0.9986], ["Ga", 0.8404, 0.1692, 0.002], ["N", 0.1685, 0.6692, 0.0146], ["N", 0.3371, 0.0022, 0.0142], ["N", 0.1702, 0.1637, 0.0143], ["N", 0.3367, 0.4996, 0.0149], ["N", 0.4995, 0.8324, 0.0139], ["N", 0.5015, 0.3315, 0.0134], ["N", 0.6697, 0.6687, 0.0153], ["N", 0.8353, 0.9994, 0.0148], ["N", 0.6712, 0.1675, 0.0152], ["N", 0.8329, 0.5016, 0.0144], ["N", 0.0015, 0.832, 0.012], ["N", 0.008, 0.3396, 0.0143], ["Ga", 0.167, 0.6674, 0.0582], ["Ga", 0.3336, 0.0007, 0.0581], ["Ga", 0.1673, 0.1659, 0.0579], ["Ga", 0.3334, 0.4999, 0.0584], ["Ga", 0.4998, 0.833, 0.058], ["Ga", 0.4996, 0.3323, 0.0578], ["Ga", 0.6675, 0.6671, 0.0586], ["Ga", 0.8338, 0.9996, 0.0583], ["Ga", 0.6672, 0.1668, 0.0587], ["Ga", 0.8332, 0.5006, 0.0582], ["Ga", 0.0, 0.8331, 0.0572], ["Ga", 0.0018, 0.3348, 0.0583], ["N", 0.0, 0.5, 0.0727], ["N", 0.1667, 0.8333, 0.0727], ["N", 0.0, 0.0, 0.0727], ["N", 0.1667, 0.3333, 0.0727], ["N", 0.3333, 0.6667, 0.0727], ["N", 0.3333, 0.1667, 0.0727], ["N", 0.5, 0.5, 0.0727], ["N", 0.6667, 0.8333, 0.0727], ["N", 0.5, 0.0, 0.0727], ["N", 0.6667, 0.3333, 0.0727], ["N", 0.8333, 0.6667, 0.0727], ["N", 0.8333, 0.1667, 0.0727], ["Ga", 0.0, 0.5, 0.1167], ["Ga", 0.1667, 0.8333, 0.1167], ["Ga", 0.0, 0.0, 0.1167], ["Ga", 0.1667, 0.3333, 0.1167], ["Ga", 0.3333, 0.6667, 0.1167], ["Ga", 0.3333, 0.1667, 0.1167], ["Ga", 0.5, 0.5, 0.1167], ["Ga", 0.6667, 0.8333, 0.1167], ["Ga", 0.5, 0.0, 0.1167], ["Ga", 0.6667, 0.3333, 0.1167], ["Ga", 0.8333, 0.6667, 0.1167], ["Ga", 0.8333, 0.1667, 0.1167], ["N", 0.1667, 0.6667, 0.1311], ["N", 0.3333, 1.0, 0.1311], ["N", 0.1667, 0.1667, 0.1311], ["N", 0.3333, 0.5, 0.1311], ["N", 0.5, 0.8333, 0.1311], ["N", 0.5, 0.3333, 0.1311], ["N", 0.6667, 0.6667, 0.1311], ["N", 0.8333, 1.0, 0.1311], ["N", 0.6667, 0.1667, 0.1311], ["N", 0.8333, 0.5, 0.1311], ["N", 0.0, 0.8333, 0.1311], ["N", 1.0, 0.3333, 0.1311], ["Ga", 0.1667, 0.6667, 0.1751], ["Ga", 0.3333, 1.0, 0.1751], ["Ga", 0.1667, 0.1667, 0.1751], ["Ga", 0.3333, 0.5, 0.1751], ["Ga", 0.5, 0.8333, 0.1751], ["Ga", 0.5, 0.3333, 0.1751], ["Ga", 0.6667, 0.6667, 0.1751], ["Ga", 0.8333, 1.0, 0.1751], ["Ga", 0.6667, 0.1667, 0.1751], ["Ga", 0.8333, 0.5, 0.1751], ["Ga", 0.0, 0.8333, 0.1751], ["Ga", 1.0, 0.3333, 0.1751], ["N", 0.0, 0.5, 0.1895], ["N", 0.1667, 0.8333, 0.1895], ["N", 0.0, 0.0, 0.1895], ["N", 0.1667, 0.3333, 0.1895], ["N", 0.3333, 0.6667, 0.1895], ["N", 0.3333, 0.1667, 0.1895], ["N", 0.5, 0.5, 0.1895], ["N", 0.6667, 0.8333, 0.1895], ["N", 0.5, 0.0, 0.1895], ["N", 0.6667, 0.3333, 0.1895], ["N", 0.8333, 0.6667, 0.1895], ["N", 0.8333, 0.1667, 0.1895], ["Ga", 0.0, 0.5, 0.2334], ["Ga", 0.1667, 0.8333, 0.2334], ["Ga", 0.0, 0.0, 0.2334], ["Ga", 0.1667, 0.3333, 0.2334], ["Ga", 0.3333, 0.6667, 0.2334], ["Ga", 0.3333, 0.1667, 0.2334], ["Ga", 0.5, 0.5, 0.2334], ["Ga", 0.6667, 0.8333, 0.2334], ["Ga", 0.5, 0.0, 0.2334], ["Ga", 0.6667, 0.3333, 0.2334], ["Ga", 0.8333, 0.6667, 0.2334], ["Ga", 0.8333, 0.1667, 0.2334], ["N", 0.1667, 0.6667, 0.2478], ["N", 0.3333, 1.0, 0.2478], ["N", 0.1667, 0.1667, 0.2478], ["N", 0.3333, 0.5, 0.2478], ["N", 0.5, 0.8333, 0.2478], ["N", 0.5, 0.3333, 0.2478], ["N", 0.6667, 0.6667, 0.2478], ["N", 0.8333, 1.0, 0.2478], ["N", 0.6667, 0.1667, 0.2478], ["N", 0.8333, 0.5, 0.2478], ["N", 0.0, 0.8333, 0.2478], ["N", 1.0, 0.3333, 0.2478], ["H", 0.3333, 1.0, 0.2707], ["H", 0.1667, 0.1667, 0.2707], ["H", 0.3333, 0.5, 0.2707], ["H", 0.5, 0.8333, 0.2707], ["H", 0.6667, 0.6667, 0.2707], ["H", 0.6667, 0.1667, 0.2707], ["H", 0.8333, 0.5, 0.2707], ["H", 0.0, 0.8333, 0.2707], ["H", 1.0, 0.3333, 0.2707], ["O", 0.1914, 0.9285, 0.7361], ["O", 0.733, 0.5428, 0.8924], ["O", 0.4389, 0.5559, 0.9081], ["Zr", 0.1828, 0.6685, 0.6947], ["O", 0.1965, 0.8561, 0.6727], ["O", 0.1103, 0.1723, 0.7709], ["Ta", 0.9085, 0.6967, 0.8751], ["O", 0.873, 0.2804, 0.8078], ["O", 0.562, 0.5378, 0.8434], ["Zr", 0.7013, 0.17, 0.9332], ["O", 0.826, 0.3489, 0.9058], ["Zr", 0.1276, 0.7287, 0.7611], ["O", 0.5995, 0.8645, 0.7934], ["O", 0.9921, 0.5432, 0.9598], ["Zr", 0.5019, 0.8947, 0.7516], ["O", 0.6973, 0.3375, 0.6714], ["O", 0.1898, 0.5894, 0.8906], ["O", 0.4899, 0.138, 0.7215], ["O", 0.6702, 0.0293, 0.7211], ["Ta", 0.3118, 0.3242, 0.6939], ["O", 0.8004, 0.853, 0.732], ["O", 0.1768, 0.5816, 0.7351], ["O", 0.79, 0.6434, 0.9565], ["O", 0.5066, 0.3415, 0.9073], ["O", 0.9516, 0.5322, 0.86], ["O", 0.2064, 0.2348, 0.9034], ["Zr", 0.9484, 0.892, 0.8168], ["O", 0.5114, 0.5065, 0.9599], ["Zr", 0.4043, 0.6969, 0.8875], ["O", 0.7012, 0.4146, 0.7879], ["O", 0.3631, 0.2337, 0.8566], ["O", 0.6063, 0.82, 0.9006], ["O", 0.6685, 0.3396, 0.8469], ["O", 0.4665, 0.4475, 0.6718], ["O", 0.9962, 0.5307, 0.6732], ["O", 0.756, 0.8347, 0.8425], ["Zr", 0.5915, 0.2596, 0.7622], ["O", 0.192, 0.3065, 0.9598], ["Ta", 0.6701, 0.6932, 0.7518], ["Ta", 0.7798, 0.948, 0.8813], ["O", 0.2583, 0.1546, 0.7208], ["O", 0.7424, 0.3203, 0.7266], ["O", 0.7973, 0.1459, 0.6723], ["O", 0.294, 0.6332, 0.9598], ["O", 0.3887, 0.1876, 0.777], ["O", 0.1688, 0.3175, 0.6722], ["O", 0.8841, 0.0428, 0.803], ["O", 0.7991, 0.0783, 0.9118], ["O", 0.8654, 0.6683, 0.8331], ["O", 0.5938, 0.0909, 0.7776], ["Zr", 0.3124, 0.5516, 0.7602], ["O", 0.8583, 0.1839, 0.9613], ["O", 0.326, 0.4255, 0.7289], ["O", 0.3229, 0.7611, 0.7739], ["Zr", 0.0102, 0.163, 0.9316], ["O", 0.7664, 0.7474, 0.7895], ["Ta", 0.5882, 0.6967, 0.8201], ["Zr", 0.7194, 0.0637, 0.8106], ["O", 0.1061, 0.1095, 0.8316], ["O", 0.0437, 0.8876, 0.8591], ["O", 0.0485, 0.3226, 0.8542], ["O", 0.0545, 0.3615, 0.9188], ["O", 0.4952, 0.0457, 0.6715], ["O", 0.3521, 0.8328, 0.9119], ["O", 0.6984, 0.3323, 0.9588], ["Zr", 0.1746, 0.6726, 0.9353], ["O", 0.811, 0.6442, 0.6715], ["O", 0.5158, 0.7251, 0.7387], ["O", 0.5305, 0.11, 0.9062], ["O", 0.658, 0.8317, 0.6703], ["O", 0.4532, 0.7096, 0.8438], ["Zr", 0.0533, 0.2524, 0.8102], ["O", 0.354, 0.1613, 0.9548], ["O", 0.2164, 0.8543, 0.9576], ["O", 0.6851, 0.5526, 0.7324], ["Ta", 0.5497, 0.3826, 0.8659], ["O", 0.6568, 0.8119, 0.9598], ["Zr", 0.365, 0.3513, 0.9337], ["Ta", 0.1766, 0.1013, 0.8723], ["O", 0.3227, 0.157, 0.6708], ["O", 0.7121, 0.0377, 0.8545], ["Ta", 0.37, 0.0102, 0.9288], ["Ta", 0.2079, 0.0845, 0.7628], ["Zr", 0.8203, 0.5024, 0.9327], ["O", 0.0097, 0.598, 0.791], ["O", 0.2448, 0.0127, 0.8991], ["Ta", 0.6614, 0.1722, 0.6959], ["O", 0.0002, 0.6591, 0.7243], ["O", 0.3065, 0.6408, 0.6698], ["O", 0.1951, 0.4329, 0.7929], ["O", 0.9973, 0.0171, 0.9579], ["Ta", 0.3136, 0.0122, 0.7006], ["Zr", 0.8545, 0.4663, 0.8172], ["Zr", 0.6449, 0.6825, 0.9307], ["O", 0.9691, 0.0064, 0.6724], ["Ta", 0.0129, 0.4185, 0.8834], ["O", 0.8197, 0.7937, 0.8974], ["Zr", 0.8256, 0.5288, 0.7014], ["Zr", 0.8012, 0.964, 0.695], ["O", 0.5212, 0.0307, 0.9595], ["O", 0.9996, 0.667, 0.9093], ["O", 0.5037, 0.5881, 0.7842], ["O", 0.3542, 0.8604, 0.7166], ["O", 0.0962, 0.9069, 0.7868], ["O", 0.9822, 0.0578, 0.8866]]}, "definitions": "The barrier for holes is the channel's valence edge less the insulator's, and that for electrons is the insulator's conduction edge less the channel's. By our own rule, the glass's valence edge passes over one filled level for every 20 anions, which in oxides usually puts it 0.2 to 0.7 eV under the highest, and with nitrogen can put it further. Its conduction edge passes over up to as many empty levels that are spread over fewer than ten atoms.", "run_times": ["r²SCAN and HSE06 on the channel's crystal (4 atoms): 11 s on 16 vCPUs (Intel Xeon).", "melt, quench and vibrations of the glass with PET-MAD, 6 runs (96 atoms): 2,016 to 2,925 s each on 4 vCPUs (AMD EPYC).", "r²SCAN relaxation of the glass in the DFT code, 6 runs (96 atoms): 234 to 653 s each on 16 vCPUs (AMD EPYC, Intel Xeon).", "levels of the glass in the DFT code, once with HSE06 and twice with dielectric-dependent PBE0, 6 runs (96 atoms): 194 to 673 s each on 16 vCPUs (AMD EPYC, Intel Xeon).", "melt and quench of the insulator on the channel with PET-MAD, 10 runs (273 atoms): 609 to 1,527 s each on 16 vCPUs (AMD EPYC, Intel Xeon).", "r²SCAN relaxation of the stack in the DFT code, 10 runs (363 atoms): 343 to 1,102 s each on 16 vCPUs (AMD EPYC, Intel Xeon)."]}